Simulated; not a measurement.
{"formula": "Mg2PdSi", "space_group": "P6_3/mmc", "property": "Bader charges", "method": {"name": "r²SCAN, with Bader's analysis of the density", "program": "our DFT code", "known_error": "In our tests on over 100 crystals, our DFT code's and VASP's mean charges of an element differed by 0.01 e in the median, and by about 0.3 e at most, in perchlorates, where our DFT code's match a calculation with all the electrons."}, "notes": ["A Bader charge is not an oxidation state: in a salt it's usually smaller, and in an alloy it also counts how the atoms share the space.", "Our own script averages the atoms' charges, and gives any maximum of the density on a bond between two like atoms of a non-metal or metalloid to those atoms.", "Electrons between the atoms, as in an electride, count as an atom's unless the density has a maximum there."], "values": {"mean_charges_e": {"Mg": 1.54, "Pd": -2.46, "Si": -0.62}, "mean_basin_volumes_Å3": {"Mg": 6.5, "Pd": 32.2, "Si": 23.2}}, "structure": {"cell": {"a": 4.286, "c": 8.607}, "sites": [["Mg", "4f", "1/3", "2/3", 0.586], ["Pd", "2c", "1/3", "2/3", 0.25], ["Si", "2b", 0, 0, 0.25]], "relaxed_in": "r²SCAN", "starting_structure": "a calculated one from the Alexandria database"}, "ground_state": {"method": "r²SCAN", "program": "our DFT code", "energy_above_hull_meV_per_atom": 39, "magnetic_order": "none"}, "run_times": {"this_property": ["Our DFT code, r²SCAN single point with Bader charges (8 atoms, 864 k-points): 14 s on 4 vCPUs (AMD EPYC)."]}}